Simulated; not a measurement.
{"step": "CO* → C* + O*", "face": "Ir(111)", "about": "Part of a network of reactions for the thermal atomic layer deposition of Ir on itself. The slab was cut from the crystal at rev-vdW-DF2's lattice (a = 3.859 Å), and is 11.1 Å thick, with its lowest 67% of atoms held. In rev-vdW-DF2's tests of this slab with Cl, CO and an adatom, a finer k-mesh than the energies' moved an energy of adsorption by up to 0.02 eV (1.0%), a wider cell (where the site was the same) by 0.05 eV (2.3%), and more held layers by 0.06 eV (2.9%), where the percentages are of those energies' mean size.", "method": "Plane-wave PAW DFT in our DFT code. rev-vdW-DF2 made the structures and vibrations, from starts that learned potentials proposed, and r²SCAN+rVV10, optB88-vdW and RPBE are single points on those structures. optB88-vdW is close kin to rev-vdW-DF2, so their agreement shows little, and RPBE has no dispersion, so it binds large fragments too weakly. A star marks what is adsorbed. Each fragment is alone in its cell on a clean face, where a film that grows is crowded and rough. Energies are electronic, with no zero-point energy unless they say so. The slab is Ir96, with its lowest 64 atoms held, in a cell of 1.03 nm² by 27.5 Å, with a dipole correction. Its k-mesh is 2×2 shifted for structures and 3×3 shifted for energies, which are extrapolated from a Gaussian smearing of 0.2 eV. Each energy had a search for lower electronic states. rev-vdW-DF2's also tested for a magnet, and the other methods have spin only where it found one. Wavenumbers are with the slab held still, so by the reduced mass the stretch of a bond to one of its atoms is too low, by up to about half where that atom is much the lighter. Reactants and products are each at their lowest found, and apart, from runs that aren't among those timed here. Free molecules and solids were relaxed in rev-vdW-DF2 too, in cells and meshes of their own, and each method has one cutoff for them and the slab. Atoms count as bonded within 1.22 times the sum of their covalent radii plus 0.1 Å, and hollows of different stacking aren't told apart.", "search": "The learned potential PET-MAD began 18 scans and 40 guesses with the bonds half made, and refined the lowest, which it also tried at 24 other places. DFT tried 2 of the lowest paths, and a lower one may exist. Moves between sites and conformers are taken to be faster than the step. One calculator jumped between all these structures, which is the likely cause of any warning on its trajectory's energy.", "known_errors": ["Against 15 barriers of small molecules on Ru, Rh, Ir and NiAl, derived from measurements (three are those of functionals that match molecular beams, one of them RPBE), the mean absolute error was 0.41 eV (46% of the mean size) in rev-vdW-DF2, 0.50 (55%) in r²SCAN+rVV10, 0.35 (39%) in optB88-vdW and 0.16 (18%) in RPBE. On average rev-vdW-DF2 put the 7 from the gas 0.56 eV (77%) too low, the 5 splittings on the surface 0.29 eV (31%) too low and the 3 recombinations 0.28 eV (22%) too high. In rev-vdW-DF2, 29 differences between them of over 0.2 eV (0.87 on average) were 58% off, and 86% had the right sign. So rev-vdW-DF2 missed our pass mark (0.2 eV and 25%, with differences under 50% off and 85% right in sign). RPBE met it. Trends between faces are barely tested. No measured case had a halogen, a precursor or a large ligand, or was on Mo or a silicide.", "A random 162 steps were searched again on PET-MAD alone, about three times as hard and from another seed. In rev-vdW-DF2 its top was over 0.1 eV lower (about 14% of a typical barrier) in 24, and that much higher in 11. Only 10 of the lower ones were converged saddles that lead to the products, and those were at most 0.5 eV lower.", "As a test of the program alone, VASP made r²SCAN+rVV10 single points on the same structures for 1099 steps of smaller fragments without spin. Its barriers differed from our DFT code's by a mean 0.004 eV (0.6% of their mean size), and by at most 0.03."], "outcome": "The top is a saddle that was converged on DFT's forces, with a negative curvature along its mode. DFT relaxations from its two sides gave the structures before and after it. Those could stop at 0.05 eV/Å, so either may be a shelf and no true minimum.", "top_above_the_reactants_eV": {"rev-vdW-DF2": 3.12, "r²SCAN+rVV10": 3.24, "optB88-vdW": 3.23, "RPBE": 3.49, "range": "0.37 eV, 11% of their mean size (0.12 eV without RPBE)"}, "top_above_the_free_molecule_eV": {"rev-vdW-DF2": 0.94, "r²SCAN+rVV10": 0.82, "optB88-vdW": 1.1, "RPBE": 1.69, "range": "0.87 eV, 76% of their mean size (0.28 eV without RPBE)", "signs": "agree"}, "reaction_energy_eV": {"rev-vdW-DF2": 1.25, "r²SCAN+rVV10": 1.18, "optB88-vdW": 1.36, "RPBE": 1.66, "range": "0.48 eV, 35% of their mean size (0.18 eV without RPBE)", "signs": "agree"}, "rates": {"about": "By transition-state theory, at kT/h over the highest in free energy of the top and the two sides, with no tunnelling, diffusion or count of equivalent paths. Where two fragments meet, a constant is per site, and is to be multiplied by both coverages. The adsorbate's atoms vibrate harmonically on a rigid slab, with imaginary modes and those under 50 cm⁻¹ raised to that, which understates the entropy of what is loosely bound.", "°C": [200, 300, 400], "forward": {"rev-vdW-DF2_zero_point_change_to_the_top_eV": -0.08, "rev-vdW-DF2_prefactor_over_the_top_at_300_°C_per_s": "7.3e+11", "log10_rate_constant_per_s": {"rev-vdW-DF2": [-20.5, -14.8, -10.8], "r²SCAN+rVV10": [-21.8, -15.9, -11.8], "optB88-vdW": [-21.7, -15.8, -11.7], "RPBE": [-24.5, -18.1, -13.6], "range": [4.0, 3.3, 2.8], "range_without_RPBE": [1.3, 1.1, 1.0]}}, "backward": {"rev-vdW-DF2_zero_point_change_to_the_top_eV": -0.04, "rev-vdW-DF2_prefactor_over_the_top_at_300_°C_per_s": "1.1e+13", "log10_rate_constant_per_s": {"rev-vdW-DF2": [-6.5, -3.0, -0.6], "r²SCAN+rVV10": [-8.5, -4.7, -2.0], "optB88-vdW": [-6.5, -3.0, -0.6], "RPBE": [-6.0, -2.6, -0.3], "range": [2.5, 2.1, 1.7], "range_without_RPBE": [2.0, 1.7, 1.4]}}, "from_the_gas": {"about": "Of an ideal gas that is trapped at every collision, and then either leaves or takes this step, on 15 sites a nm².", "collisions_per_site_and_s_at_10_Pa": [15000.0, 14000.0, 13000.0], "log10_chance_per_collision": {"rev-vdW-DF2": [-14.0, -12.2, -10.9], "r²SCAN+rVV10": [-12.7, -11.1, -10.0], "optB88-vdW": [-15.6, -13.5, -12.0], "RPBE": [-22.0, -18.8, -16.5], "range": [9.3, 7.7, 6.5], "range_without_RPBE": [2.9, 2.4, 2.0]}}}, "in_rev-vdW-DF2": {"apart": {"CO*": "C to 1 Ir", "C*": "C to 3 Ir", "O*": "O to 3 Ir"}, "along_the_path": {"before": {"eV_against_the_top_on_the_structures_mesh": -2.77, "parting_C1–O2_Å": 1.19, "bonded": "C to 3 Ir"}, "top": {"eV_against_the_top_on_the_structures_mesh": 0.0, "parting_C1–O2_Å": 1.82, "bonded": "C to 3 Ir; O to 2 Ir"}, "after": {"eV_against_the_top_on_the_structures_mesh": -1.48, "parting_C1–O2_Å": 2.96, "bonded": "C to 3 Ir; O to 3 Ir"}}, "at_the_top": {"bonds_to_the_slab_Å": {"C1–Ir(s)": [1.91, 2.01, 2.03], "O2–Ir(s)": [2.07, 2.12]}, "bader_charge_e": -0.9, "bader_charges_e": {"C1": -0.25, "O2": -0.65}, "work_function_eV": {"clean": 5.75, "with_it": 5.89}, "d_band_centre_of_the_bonded_atoms_when_clean_eV": -2.13, "largest_move_of_a_slab_atom_Å": 0.17, "wavenumbers_cm-1": "471i 272 305 462 503 622", "structure_Å": "C1 0.00 0.00 1.10; O2 1.02 1.40 1.66; Ir(s) -1.58 -0.81 0.12; Ir(s) 1.26 -0.93 0.00; Ir(s) -0.26 1.69 0.05; Ir(s) 2.49 1.54 0.13"}}, "notes": ["No barrier was sought between the gas and its adsorbed state."], "run_times": ["a search for a fragment's poses with the learned potential PET-MAD (98 atoms): 158 s on 16 vCPUs (AMD EPYC).", "a search for a step's saddles with the learned potential PET-MAD (98 atoms): 732 s on 16 vCPUs (AMD EPYC).", "rev-vdW-DF2 search for a saddle and its ends in our DFT code, with the learned potential PET-MAD choosing the steps (98 atoms): 830 s on 16 vCPUs (AMD EPYC).", "rev-vdW-DF2 relaxation of a slab in our DFT code (96 atoms): 58 s on 16 vCPUs (AMD EPYC).", "rev-vdW-DF2 single point on a slab in our DFT code, with a search for lower electronic states, 3 runs (96 to 98 atoms): 30 to 457 s each on 16 vCPUs (AMD EPYC).", "r²SCAN+rVV10 single point on a slab in our DFT code, with a search for lower electronic states, 2 runs (96 to 98 atoms): 206 to 271 s each on 16 vCPUs (AMD EPYC).", "optB88-vdW single point on a slab in our DFT code, with a search for lower electronic states, 2 runs (96 to 98 atoms): 52 to 77 s each on 16 vCPUs (AMD EPYC).", "RPBE single point on a slab in our DFT code, with a search for lower electronic states, 2 runs (96 to 98 atoms): 39 to 49 s each on 16 vCPUs (AMD EPYC).", "rev-vdW-DF2 force constants of an adsorbate by finite differences in our DFT code (98 atoms): 230 s on 16 vCPUs (AMD EPYC)."]}